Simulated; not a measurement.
{"formula": "LaMg3Ni", "space_group": "P2_1/m", "property": "plasma frequency and Fermi velocity", "method": {"name": "r²SCAN", "program": "The DFT code and BoltzTraP2 26.3.1", "known_error": "In our tests on 28 metals, its plasma frequencies missed the measured ones by 13% in the median and were mostly too high, most of all in the magnets Fe and FeSn, at 1.7 and 2.6 times the measured."}, "notes": ["BoltzTraP2 interpolated the bands from 5357 irreducible k-points. The sums over the Fermi surface are at 300 K, without spin–orbit coupling. The plasma frequency is Drude's, unscreened. All electrons are taken to have one mean free path λ, which isn't calculated. Correlations that make electrons heavier are left out."], "values": {"plasma_frequency_eV": 3.1, "rms_fermi_velocity_1e5_m_per_s": 4.06, "resistivity_times_mean_free_path_1e-16_ohm_m2": 22.2, "lowest_plasma_frequency_eV": 2.62, "highest_plasma_frequency_eV": 3.43, "resistivity_times_mean_free_path_along_best_axis_1e-16_ohm_m2": 18.6, "resistivity_times_mean_free_path_along_worst_axis_1e-16_ohm_m2": 30.9}, "structure": {"cell": {"a": 5.477, "b": 5.961, "c": 7.342, "beta": 108.77}, "sites": [["La", "2e", 0.0891, 0.25, 0.3968], ["Mg", "2e", 0.0356, 0.25, 0.886], ["Mg", "4f", 0.4833, 0.5031, 0.2044], ["Ni", "2e", 0.6666, 0.25, 0.525]], "relaxed_in": "r²SCAN", "starting_structure": "a calculated one from the Alexandria database"}, "ground_state": {"method": "r²SCAN", "program": "dft", "energy_above_hull_meV_per_atom": 34, "magnetic_order": "none"}, "notes_on_the_results": {"notes": ["The plasma frequency is 3.43 eV at 10° from c, 3.20 along b and 2.62 at 10° from the normal to the bc plane, with a root mean square of 3.10. On their own k-mesh, these sums have 0.51 states per eV and atom at the Fermi level.", "The resistivity times λ is 18.6 × 10⁻¹⁶ Ω m² at 12° from c, 20.4 along b and 30.9 at 12° from the normal to the bc plane, with a harmonic mean of 22.2."]}, "run_times": {"this_property": ["r²SCAN single point with band energies, 13 runs (10 atoms, 200 k-points): from 11 s (bands at 108 k-points) to 37 s (bands at 1,339 k-points) on 16 vCPUs (AMD EPYC), summing to 5.6 min.", "BoltzTraP2, band interpolation and Boltzmann transport, 4 runs (10 atoms, 6 bands): from 3 s (256 irreducible k-points) to 19 s (1,887 irreducible k-points) on 4 vCPUs (AMD EPYC), summing to 31 s.", "BoltzTraP2, band interpolation and Boltzmann transport (10 atoms, 6 bands, 5,357 irreducible k-points): 89 s on 32 vCPUs (AMD EPYC).", "Together these used 2.3 vCPU-hours."]}}